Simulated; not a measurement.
{"formula": "TiCoRuZn", "space_group": "P4mm", "property": "Bader charges", "method": {"name": "r²SCAN, with Bader's analysis of the density", "program": "our DFT code", "known_error": "In our tests on over 100 crystals, our DFT code's and VASP's mean charges of an element differed by 0.01 e in the median, and by about 0.3 e at most, in perchlorates, where our DFT code's match a calculation with all the electrons."}, "notes": ["A Bader charge is not an oxidation state: in a salt it's usually smaller, and in an alloy it also counts how the atoms share the space.", "Our own script averages the atoms' charges, and gives any maximum of the density on a bond between two like atoms of a non-metal or metalloid to those atoms.", "Electrons between the atoms, as in an electride, count as an atom's unless the density has a maximum there.", "The remaining notes are on the crystal's structure and ground state.", "r²SCAN puts the magnetic metals Cr, Fe and Co too low in energy beside many of their compounds, so one that has been made can seem unstable, most of all where that element is among its competing phases.", "r²SCAN can give a metal moments that are too large, or that the real one lacks, and can choose the wrong order."], "structure": {"cell": {"a": 3.037, "c": 5.734}, "sites": [["Ti", "1a", 0, 0, 0], ["Co", "1b", 0.5, 0.5, 0.256], ["Ru", "1b", 0.5, 0.5, 0.7511], ["Zn", "1a", 0, 0, 0.486]], "relaxed_in": "r²SCAN", "starting_structure": "a calculated one from the Alexandria database"}, "values": {"mean_charges_e": {"Ti": 1.41, "Co": -0.56, "Ru": -0.97, "Zn": 0.12}, "mean_basin_volumes_Å3": {"Ti": 9.2, "Co": 14.1, "Ru": 17.8, "Zn": 11.8}}, "ground_state": {"method": "r²SCAN", "program": "our DFT code", "energy_above_hull_meV_per_atom": 111, "magnetic_order": "antiferromagnetic"}, "run_times": {"this_property": ["Our DFT code, r²SCAN single point with Bader charges (8 atoms, 1,936 k-points, spin-polarised): 85 s on 16 vCPUs (Intel Xeon)."]}}